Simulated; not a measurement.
{"formula": "IrAuZn2", "space_group": "Cmmm", "property": "plasma frequency and Fermi velocity", "method": {"name": "r²SCAN", "program": "The DFT code and BoltzTraP2 26.3.1", "known_error": "In our tests on 28 metals, its plasma frequencies missed the measured ones by 13% in the median and were mostly too high, most of all in the magnets Fe and FeSn, at 1.7 and 2.6 times the measured."}, "notes": ["BoltzTraP2 interpolated the bands from 553 irreducible k-points. The sums over the Fermi surface are at 300 K, without spin–orbit coupling. The plasma frequency is Drude's, unscreened. All electrons are taken to have one mean free path λ, which isn't calculated. Correlations that make electrons heavier are left out."], "structure": {"cell": {"a": 5.714, "b": 6.715, "c": 3.012}, "sites": [["Ir", "2a", 0, 0, 0], ["Au", "2b", 0.5, 0, 0], ["Zn", "4f", 0.25, 0.25, 0.5]], "relaxed_in": "r²SCAN", "starting_structure": "a calculated one from the Alexandria database"}, "values": {"plasma_frequency_eV": 6.32, "rms_fermi_velocity_1e5_m_per_s": 10.2, "resistivity_times_mean_free_path_1e-16_ohm_m2": 12.7, "lowest_plasma_frequency_eV": 4.55, "highest_plasma_frequency_eV": 7.64, "resistivity_times_mean_free_path_along_best_axis_1e-16_ohm_m2": 8.6, "resistivity_times_mean_free_path_along_worst_axis_1e-16_ohm_m2": 22.8}, "ground_state": {"method": "r²SCAN", "program": "dft", "energy_above_hull_meV_per_atom": 3, "magnetic_order": "none"}, "notes_on_the_results": {"notes": ["The plasma frequency is 7.64 eV along b, 6.37 along a and 4.55 along c, with a root mean square of 6.32. On their own k-mesh, these sums have 0.21 states per eV and atom at the Fermi level.", "The resistivity times λ is 8.60 × 10⁻¹⁶ Ω m² along b, 13.2 along a and 22.8 along c, with a harmonic mean of 12.7."]}, "run_times": {"this_property": ["r²SCAN single point with band energies, 3 runs (4 atoms, 792 k-points): from 12 s (bands at 210 k-points) to 15 s (bands at 320 k-points) on 4 vCPUs (AMD EPYC), summing to 40 s.", "BoltzTraP2, band interpolation and Boltzmann transport, 2 runs (4 atoms, 3 bands): 10 s (210 irreducible k-points) and 10 s (553 irreducible k-points) on 4 vCPUs (AMD EPYC).", "Together these used 4.0 vCPU-minutes."]}}